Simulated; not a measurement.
{"material": "ZrP", "space_group": "P6_3/mmc (194)", "method": "Plane-wave PAW DFT in our DFT code, on a perfect, fully ordered crystal, which may really be disordered, or stable only at another pressure or temperature. The main method, r²SCAN, relaxed it at 0 K within its space group, and searched its primitive cell for a lower electronic or magnetic state. Its Fermi surface is in r²SCAN, PBEsol, LAK (the meta-GGA of Lebeda, Aschebrock and Kümmel), HSE06 and r²SCAN with spin–orbit coupling, all from that structure and any moments, with no further search. Spin–orbit coupling is left out unless it's named. The interpolated bands were cut into sheets at a row of energies, for a thermal mean at 295 K, and Chambers's formula was summed over the electrons' semiclassical orbits on them, without magnetic breakdown. Except in any section on phonons, the scattering isn't calculated. Every state is assumed to have either the same mean free path λ or the same relaxation time, whose size then cancels from the weak-field Hall coefficient. In r²SCAN with spin–orbit coupling the sheets are the program's coarser ones, since the run with the usual ones failed. The Hall tensors for assumed scattering in r²SCAN with spin–orbit coupling, at 295 K, and any bands' parts of them, come instead from further runs, in which our own code summed the weak-field limit of Chambers's formula over the sheets' triangles, with no orbits. Those sheets were cut at the usual accuracy, though in r²SCAN with spin–orbit coupling without the program's optional refinement.", "definitions": "The Hall tensor R is that of E = (R B) × J, and is negative for electrons. Its mean is a third of its trace. The Hall density is 1/|eR|, from that mean, and counts the carriers only for a single round pocket. ρλ is the resistivity times an equal path, and its mean is that of the mean conductivity. The Hall mobility is the size of the mean R over the mean resistivity, so in an anisotropic metal it mixes directions. It's left out where the anisotropy is extreme, or puts it above the mobility for every choice of axes. The ballistic conductance is per area of the named plane. x lies along a, y in the plane of a and b, and z at right angles to both.", "tests": "Our tests, as shares of a Hall tensor's largest component (or of 0.5e-10 m³/C, if that is more), for assumed scattering: in the main method, finer meshes and sheets moved about 4,000 metals' tensors at 0 K by a median 0.3%, about one in 100 by over 10%, and the worst by 56%. Our own sum over the triangles stands in for the orbits where the usual sheets failed, where ρλ differs over tenfold between directions, or where the tensors at 0 and 295 K lie very far apart. In PBEsol, VASP with BoltzTraP2 repeated 131 cells of up to 8 atoms within a median 2.5% for equal paths and 5% for equal times, though a tenth were over about 20% off, and the worst 73%. The finer settings moved the mean transverse magnetoresistance at 100 T nm by a median 0.3% of itself and up to 20%, where it's over 0.001%. HSE06's k-mesh is twice as coarse as the others', and neither it nor the phonons' meshes were tested.", "lab_check": "Our Hall coefficients missed their lab check, which was fixed beforehand for equal paths. In 15 nonmagnetic compounds at room temperature, two of them silicides and none an aluminide, the main method's differed from the measured ones by a median 59%, with one sign wrong, and 5 of 14 elements' signs were wrong too. For equal times the compounds' differed by 57%, with no sign wrong. With the phonons' own scattering they differed by 39%, with no sign wrong, in the 14 that gave a value. Most of the measurements are of films or were read off figures, and three doubtful ones were left out. Other studies of three of our worst misses, which we looked for only afterwards, differ from those used by up to tenfold and lie nearer to ours, so these figures may overstate our errors up to twofold.", "series": ["The P–Zr system: Hall coefficients", "Crystals in P6_3/mmc with 2+2 P and 4 X in the primitive cell: Hall coefficients"], "with_the_phonons'_scattering": {"method": "The linearised Boltzmann equation was solved at 295 K, at each functional's own 0 K lattice and without spin–orbit coupling, with harmonic phonons and their couplings from density-functional perturbation theory. It leaves out thermal expansion, anharmonicity, defects and all other scattering. The mean free path is ρλ over the resistivity, averaged over three axes.", "by_method": {"r²SCAN": {"Hall_coefficient_1e-10_m3_C": {"field along a": -15.9, "field along c": -5.89, "mean": -12.6}, "resistivity_uohm_cm": {"along a": 24.9, "along c": 42.8, "mean": 28.9}, "mean_free_path_nm": 8.63, "Hall_mobility_cm2_V_s": 43.0, "cell_lengths_A": [3.71, 3.71, 12.562]}}, "the_resistivity's_lab_check": "This method missed its lab check. At room temperature the main method differed from the measured phonon-limited resistivities of 10 compounds by a factor of 1.6 on average (7 too low). Studies of one compound can differ by 70%. It differed from 16 less certain values, most of which include defects' resistance, by a factor of 1.9 on average (15 too low)."}, "Hall_coefficient_at_295_K_for_assumed_scattering_1e-10_m3_C": {"r²SCAN": {"equal_mean_free_paths": {"field along a": -11.6, "field along c": -4.19, "mean": -9.16}, "equal_relaxation_times": {"field along a": -16.4, "field along c": -5.33, "mean": -12.7}}, "PBEsol": {"equal_mean_free_paths": {"field along a": -9.96, "field along c": -6.3, "mean": -8.74}, "equal_relaxation_times": {"field along a": -15.3, "field along c": -6.93, "mean": -12.5}}, "LAK": {"equal_mean_free_paths": {"field along a": -13.1, "field along c": -3.96, "mean": -10.0}, "equal_relaxation_times": {"field along a": -16.3, "field along c": -4.73, "mean": -12.4}}, "HSE06": {"equal_mean_free_paths": {"field along a": -13.4, "field along c": -6.02, "mean": -10.9}, "equal_relaxation_times": {"field along a": -18.6, "field along c": -6.79, "mean": -14.7}}, "r²SCAN with spin–orbit coupling": {"equal_mean_free_paths": {"field along a": -13.3, "field along c": -4.57, "mean": -10.4}, "equal_relaxation_times": {"field along a": -17.1, "field along c": -5.05, "mean": -13.1}}}, "its_mean_for_equal_paths": {"sign": "All 5 methods with a value have it negative, though they share that assumption.", "range_across_methods_1e-10_m3_C": 2.16, "as_percent_of_their_mean_size": 22.0}, "from_that_mean": {"r²SCAN": {"sign": "as of electrons", "Hall_density_1e22_per_cm3": 0.681, "Hall_density_per_atom": 0.127, "Hall_mobility_for_each_nm_of_path_cm2_V_s": 3.67}, "PBEsol": {"sign": "as of electrons", "Hall_density_1e22_per_cm3": 0.714, "Hall_density_per_atom": 0.134, "Hall_mobility_for_each_nm_of_path_cm2_V_s": 3.33}, "LAK": {"sign": "as of electrons", "Hall_density_1e22_per_cm3": 0.622, "Hall_density_per_atom": 0.116, "Hall_mobility_for_each_nm_of_path_cm2_V_s": 4.06}, "HSE06": {"sign": "as of electrons", "Hall_density_1e22_per_cm3": 0.571, "Hall_density_per_atom": 0.107, "Hall_mobility_for_each_nm_of_path_cm2_V_s": 4.18}, "r²SCAN with spin–orbit coupling": {"sign": "as of electrons", "Hall_density_1e22_per_cm3": 0.6, "Hall_density_per_atom": 0.112, "Hall_mobility_for_each_nm_of_path_cm2_V_s": 4.05}}, "by_band_in_r²SCAN_for_equal_paths": {"about": "The bands near the Fermi level, upwards in energy, but for those with next to no part. Two that a screw axis sticks together on a face of the zone count as one.", "bands": [{"percent_of_the_conductivity": 40.3, "part_of_the_mean_Hall_coefficient_1e-10_m3_C": 7.41}, {"percent_of_the_conductivity": 58.1, "part_of_the_mean_Hall_coefficient_1e-10_m3_C": -15.3}, {"percent_of_the_conductivity": 1.6, "part_of_the_mean_Hall_coefficient_1e-10_m3_C": -1.23}]}, "magnetoresistance": {"about": "The rise of the resistivity in a field, in % and to no finer than 0.001, for equal paths. It depends only on the field times the path. A mean is over fields and currents along x, y and z. These values have no lab check.", "transverse_mean": {"r²SCAN": {"100 T nm": 3.7, "1000 T nm": 93.0}, "PBEsol": {"100 T nm": 3.7, "1000 T nm": 94.0}, "LAK": {"100 T nm": 3.7, "1000 T nm": 93.0}, "HSE06": {"100 T nm": 4.1, "1000 T nm": 110.0}, "r²SCAN with spin–orbit coupling": {"100 T nm": 3.8, "1000 T nm": 100.0}}, "longitudinal_mean": {"r²SCAN": {"100 T nm": 2.0, "1000 T nm": 33.0}, "PBEsol": {"100 T nm": 2.1, "1000 T nm": 35.0}, "LAK": {"100 T nm": 2.0, "1000 T nm": 32.0}, "HSE06": {"100 T nm": 2.2, "1000 T nm": 37.0}, "r²SCAN with spin–orbit coupling": {"100 T nm": 1.7, "1000 T nm": 29.0}}, "in_r²SCAN_at_100_T_nm": {"field along x": {"current along x": 1.9, "current along y": 3.7, "current along z": 4.5}, "field along y": {"current along x": 3.7, "current along y": 1.8, "current along z": 4.4}, "field along z": {"current along x": 3.0, "current along y": 3.0, "current along z": 2.2}}}, "Fermi_surface": {"r²SCAN": {"rho_lambda_1e-16_ohm_m2": {"along a": 21.5, "along c": 37.0, "mean": 25.0}, "mean_speed_1e5_m_s": 5.3, "ballistic_conductance_1e15_S_m2": {"(0001)": 0.234, "(10-10)": 0.325, "(11-20)": 0.333, "(10-11)": 0.321}}, "PBEsol": {"rho_lambda_1e-16_ohm_m2": {"along a": 22.8, "along c": 37.3, "mean": 26.2}, "mean_speed_1e5_m_s": 5.06, "ballistic_conductance_1e15_S_m2": {"(0001)": 0.228, "(10-10)": 0.308, "(11-20)": 0.314, "(10-11)": 0.304}}, "LAK": {"rho_lambda_1e-16_ohm_m2": {"along a": 21.0, "along c": 38.1, "mean": 24.7}, "mean_speed_1e5_m_s": 5.38, "ballistic_conductance_1e15_S_m2": {"(0001)": 0.23, "(10-10)": 0.33, "(11-20)": 0.338, "(10-11)": 0.325}}, "HSE06": {"rho_lambda_1e-16_ohm_m2": {"along a": 22.8, "along c": 37.0, "mean": 26.1}, "mean_speed_1e5_m_s": 6.04, "ballistic_conductance_1e15_S_m2": {"(0001)": 0.229, "(10-10)": 0.308, "(11-20)": 0.315, "(10-11)": 0.305}}, "r²SCAN with spin–orbit coupling": {"rho_lambda_1e-16_ohm_m2": {"along a": 22.2, "along c": 37.5, "mean": 25.7}, "mean_speed_1e5_m_s": 5.24, "ballistic_conductance_1e15_S_m2": {"(0001)": 0.226, "(10-10)": 0.314, "(11-20)": 0.323, "(10-11)": 0.31}}}, "at_0_K": {"Hall_coefficient_1e-10_m3_C": {"r²SCAN": {"equal_mean_free_paths": {"field along a": -10.8, "field along c": -3.84, "mean": -8.48}, "equal_relaxation_times": {"field along a": -16.9, "field along c": -5.25, "mean": -13.0}}}, "largest_change_of_a_component_with_finer_meshes_and_sheets_in_r²SCAN": {"equal_mean_free_paths": {"1e-10_m3_C": 0.014, "percent_of_the_largest_component": 0.1}, "equal_relaxation_times": {"1e-10_m3_C": 0.007, "percent_of_the_largest_component": 0.0}}}, "copper_calculated_likewise": {"Hall_coefficient_at_295_K_1e-10_m3_C": {"with_the_phonons'_scattering": {"r²SCAN": -0.399, "PBEsol": -0.389, "RPBE": -0.477}, "equal_mean_free_paths": {"r²SCAN": -0.357, "PBEsol": -0.358, "LAK": -0.35, "HSE06": -0.375}, "equal_relaxation_times": {"r²SCAN": -0.452, "PBEsol": -0.453, "LAK": -0.444, "HSE06": -0.472}}, "transverse_magnetoresistance_at_100_T_nm_percent": {"r²SCAN": 0.027, "PBEsol": 0.027, "LAK": 0.027, "HSE06": 0.028}}, "structure_in_r²SCAN": {"conventional_cell": {"lengths_A": [3.7097, 3.7097, 12.5616], "angles_deg": [90.0, 90.0, 120.0]}, "primitive_vectors_A": [[3.7097, 0.0, 0.0], [-1.8549, 3.2127, 0.0], [0.0, 0.0, 12.5616]], "fractional_sites": [["Zr", 0.3333, 0.6667, 0.6159], ["Zr", 0.6667, 0.3333, 0.1159], ["Zr", 0.6667, 0.3333, 0.3841], ["Zr", 0.3333, 0.6667, 0.8841], ["P", 0.0, 0.0, 0.0], ["P", 0.0, 0.0, 0.5], ["P", 0.3333, 0.6667, 0.25], ["P", 0.6667, 0.3333, 0.75]]}, "run_times": ["r²SCAN relaxation of the crystal, with a search for lower electronic states, in our DFT code (8 atoms): 96 s on 32 vCPUs (AMD EPYC 9755).", "r²SCAN Fermi sheets at 295 K, with their orbits in a magnetic field, in our DFT code (8 atoms): 313 s on 16 vCPUs (AMD EPYC).", "r²SCAN Fermi sheets at 0 K, with their orbits in a magnetic field, in our DFT code, 2 runs (8 atoms): 14 to 63 s each on 16 vCPUs (AMD EPYC, Intel Xeon).", "PBEsol Fermi sheets at 295 K, with their orbits in a magnetic field, in our DFT code (8 atoms): 173 s on 16 vCPUs (Intel Xeon).", "LAK Fermi sheets at 295 K, with their orbits in a magnetic field, in our DFT code (8 atoms): 278 s on 16 vCPUs (Intel Xeon).", "HSE06 Fermi sheets at 295 K, with their orbits in a magnetic field, in our DFT code (8 atoms): 290 s on 16 vCPUs (Intel Xeon).", "r²SCAN with spin–orbit coupling Fermi sheets at 295 K, with their orbits in a magnetic field, in our DFT code, in which at least one calculation stopped for want of memory: 108 s on 16 vCPUs (AMD EPYC 9755).", "r²SCAN with spin–orbit coupling Fermi sheets at 295 K, with their orbits in a magnetic field, in our DFT code (8 atoms): 41 s on 16 vCPUs (AMD EPYC).", "r²SCAN phonons and their Hall coefficient, in our DFT code (8 atoms): 2,921 s on 32 vCPUs (AMD EPYC).", "r²SCAN with spin–orbit coupling Fermi sheets at 295 K, for the sum over their triangles, in our DFT code (8 atoms): 97 s on 16 vCPUs (AMD EPYC)."]}